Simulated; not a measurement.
{"formula": "Ba4SeSI2", "space_group": "P2/m", "property": "relaxed structure and formation energy", "method": {"name": "r²SCAN+rVV10", "program": "dft"}, "notes": ["A learned potential took the relaxation's first steps, and DFT finished it. No distortion of lower symmetry was looked for, except any that an order of spins or orbitals brings, so the crystal may be unstable against one.", "The values with spin–orbit coupling rest on a further run, with no atom moved. All the others leave it out.", "The hull is built from a list of measured and predicted phases of these elements, in the same method. Most of those were relaxed by a learned potential and then loosely by DFT, which in a few left the potential's cell as it was.", "The states at the Fermi level are averaged over about 0.1 eV.", "A label such as Ba1 counts that element's sites, in the structure's order.", "Our list of phases has no other structure of this formula, so none was compared."], "structure": {"cell": {"a": 8.056, "b": 4.65, "c": 8.466, "beta": 108.49}, "sites": [["Ba", "2m", 0.27, 0, 0.7904], ["Ba", "2n", 0.2446, 0.5, 0.2138], ["Se", "1a", 0, 0, 0], ["S", "1e", 0.5, 0.5, 0], ["I", "1f", 0, 0.5, 0.5], ["I", "1g", 0.5, 0, 0.5]], "relaxed_in": "r²SCAN+rVV10", "before_relaxation": {"source": "a calculated one from the Alexandria database", "space_group": "P2/m", "cell": {"a": 8.14, "b": 4.698, "c": 8.649, "beta": 108.25}, "sites": [["Ba", "2m", 0.2718, 0, 0.7943], ["Ba", "2n", 0.244, 0.5, 0.2101], ["Se", "1a", 0, 0, 0], ["S", "1e", 0.5, 0.5, 0], ["I", "1f", 0, 0.5, 0.5], ["I", "1g", 0.5, 0, 0.5]]}}, "values": {"formation_energy_eV_per_atom": -2.032, "energy_above_hull_meV_per_atom": 1, "cohesive_energy_eV_per_atom": 4.23, "band_gap_eV": 0.0, "states_at_fermi_level_per_eV_per_atom": 0.48, "unenhanced_sommerfeld_coefficient_mJ_per_K2_per_mol_of_atoms": 1.13, "density_g_per_cm3": 5.05, "volume_Å3_per_atom": 37.59, "magnetic_order": "none", "formation_energy_with_spin_orbit_eV_per_atom": -2.025, "band_gap_with_spin_orbit_eV": 0.0, "states_at_fermi_level_with_spin_orbit_per_eV_per_atom": 0.48, "dimensions_of_bonding": 3, "is_polar": false, "nearest_neighbours_Å": {"Ba–S": 3.14, "Ba–Se": 3.21, "Ba–I": 3.51}, "neighbours": {"Ba1": "2 S at 3.15 Å, 1 Se at 3.21 Å and 3 I (1 at 3.52 and 2 at 3.58 Å) [BaS₂SeI₃ octahedron, angles 81 to 95°]", "Ba2": "1 S at 3.14 Å, 2 Se at 3.21 Å and 3 I (2 at 3.51 and 1 at 3.58 Å) [BaSSe₂I₃ octahedron, angles 82 to 94°]", "Se": "6 Ba at 3.21 Å", "S": "6 Ba (2 at 3.14 and 4 at 3.15 Å)", "I1": "6 Ba at 3.58 Å", "I2": "6 Ba (4 at 3.51 and 2 at 3.52 Å)"}, "lowest_mixture_of_other_formulas": [{"formula": "Ba2SI", "space_group": "R-3m", "share_of_atoms": 0.5, "formation_energy_eV_per_atom": -2.049, "structure_is_from": "Alexandria"}, {"formula": "Ba2SeI", "space_group": "R-3m", "share_of_atoms": 0.5, "formation_energy_eV_per_atom": -2.019, "structure_is_from": "Alexandria"}], "energy_above_that_mixture_meV_per_atom": 1}, "notes_on_the_results": {"notes": ["Through its 1 Se, 2 S and 3 I, Ba1 shares edges with 12 Ba, and corners with 6 Ba (Ba–S/Se/I–Ba 180°). Through its 2 Se, 1 S and 3 I, Ba2 shares edges with 12 Ba, and corners with 6 Ba (Ba–S/Se/I–Ba 180°).", "The formation energy is relative to bcc Ba, trigonal Se, orthorhombic S₈ and solid I₂.", "The relaxed crystal is itself among the listed phases, one from Alexandria.", "No moments survive from a start with parallel spins. The first, coarse run had moments, which died in the relaxation."], "on_the_method": {"known_error": "On compounds with a large volume per atom in our tests, it missed measured formation enthalpies by 0.06 eV per atom and volumes by 1.7% on average. Its competing phases and elements may have used any of our builds. Put on one zero, their energies agreed within 0.13 meV per atom in nine of ten, but about one magnetic run in fifty ended in another state."}}, "run_times": {"relaxation_and_ground_state": ["The learned potential PET-MAD, first guess at the structure, which DFT may not use (8 atoms): 11 s on 4 vCPUs (AMD EPYC).", "r²SCAN+rVV10 single point, 2 runs (8 atoms): 19 s (120 k-points, light settings) and 29 s (32 k-points, spin-polarised) on 4 vCPUs (Intel Xeon).", "r²SCAN+rVV10 single point (8 atoms, 120 k-points, spin-polarised, light settings): 11 s on 16 vCPUs (Intel Xeon).", "r²SCAN+rVV10 relaxation, 2 runs (8 atoms): 26 s (300 k-points, 4 steps) and 68 s (140 k-points, spin-polarised, 6 steps) on 16 vCPUs (Intel Xeon).", "r²SCAN+rVV10 single point with band energies (8 atoms, 144 k-points, bands at 236 k-points): 20 s on 16 vCPUs (Intel Xeon).", "r²SCAN+rVV10 single point with density of states (8 atoms, 72 k-points, 576-point k-mesh for the density of states): 13 s on 16 vCPUs (Intel Xeon).", "r²SCAN+rVV10+SOC single point with density of states (8 atoms, 72 k-points, 576-point k-mesh for the density of states): 68 s on 16 vCPUs (Intel Xeon).", "Together these used 59 vCPU-minutes."]}}